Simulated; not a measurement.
{"material": "amorphous SiO₂/largely crystalline HfO₂ with an oxide layer of 75% B and 25% In", "family": "dipole layers between amorphous silica and largely crystalline hafnia", "design": {"dopant": "B", "codopant": "In", "share": 25}, "added_cations_1e14_per_cm2": {"B": 5.44, "In": 1.81}, "method": "Learned potentials made this structure. NEP89 quenched the two films, and PET-MAD relaxed them, and then, with every mass set to 25 u, melted the middle of the stack at 5000 K, held it at 3200 K for 4.5 ps, cooled it to 1400 K in 9 ps and then to 100 K, and relaxed it. r²SCAN at 500 eV (PAW, Γ point, dipole correction) then relaxed it for up to 12 steps, towards 0.12 eV/Å. Atoms tagged 0 stayed where the potentials put them, and those tagged 2 moved as one body. The undoped stacks' and crystalline oxides' values were calculated beforehand in the DFT code, with the same PAW files. A threshold shift is the vacuum step of a blank, which is the same stack with a layer of HfO₂, less this stack's.", "check_against_measurements": "This method missed its check: for six elements, differences between mean shifts were 0.32 V off, where 0.25 was allowed and predicting no change gives 0.44. That supports a large change's direction, and not its size. The other quantities are unchecked. No measured shift was compared for B. No measured shift was compared for In.", "limits": "There is no silicon channel, gate metal or fixed charge, and the layer was put at the interface by hand. The potentials have no explicit long-range electrostatics. PET-MAD's energies favour large dipoles more than r²SCAN's do, so it probably exaggerates differences between layers. The slab's free faces can set its gap. The melt's height is fixed by an assumed volume for each oxide, which the added thickness mostly repeats.", "note": "This is one small glass. Its step scatters from glass to glass by 0.6 to 1.2 V, depending on the layer, so only the mean of many is a prediction. A state's shares are as the DFT code divides it among the atoms, and another division would give other shares.", "zero_of_the_shifts": "The blank only adds HfO₂ to HfO₂, which should shift nothing, yet its vacuum step lies 0.26 ± 0.05 V from that of the stack with no layer, for an unknown cause. So the zero of these shifts is unsure by about that much, and those from the blank were mostly more negative than the measured ones. This layer's mean shift is negative from the blank and positive from the stack with no layer, so the calculation doesn't show which way it moves a threshold.", "threshold_shift_of_all_cells_V": {"mean": -0.153, "standard_error": 0.076, "cells": 126, "mean_from_the_stack_with_no_layer": 0.111}, "r2SCAN": {"vacuum_step_hafnia_less_silica_eV": -1.109, "slab_gap_eV": 3.622, "highest_filled_state_shares": {"O": 0.95, "Si": 0.0, "Hf": 0.05, "B": 0.0, "In": 0.0}, "lowest_empty_state_shares": {"O": 0.52, "Si": 0.02, "Hf": 0.08, "B": 0.05, "In": 0.33}, "threshold_shift_V": -0.535, "largest_force_left_eV_per_angstrom": 0.078, "dopants": {"B": {"effective_coordination_number": 2.94, "oxygen_bond_angstrom": 1.368, "share_of_its_oxygens_on_Si": 0.19, "share_of_its_oxygens_on_Hf": 0.62}, "In": {"effective_coordination_number": 4.77, "oxygen_bond_angstrom": 2.123, "share_of_its_oxygens_on_Si": 0.11, "share_of_its_oxygens_on_Hf": 0.67}}, "Si_O_Si_bridges": 45, "oxygens_on_one_Si": 6, "O_O_bonds": 0}, "structure_from_the_learned_potentials": {"cell_angstrom": [10.5, 10.5, 29.0], "elements": "O O O O O O Si Si Si O O O Si O Si Si Si Si O O O O O Si O O O Si O O Si O O O Si O O O Si O O Si O O O O O Si Si O Si O O O O O Si O O Si O Si O Si Si Si O O Si O O O O Hf Hf O Hf Hf O O Hf O O O Hf O O O O O O O Hf O Hf O O O O O Hf Hf O O O Hf Hf Hf O Hf O Hf O O O Hf O Hf O O O O O Hf O O O O O Hf O O Hf O Hf O O O Hf O O Hf Hf O O O O B B O O O B In O O O O B O In B O B", "tags": "11001100000011010001100001110101101101101100000100001011100001010101011112222112122221212122212121222122211211112112121221211112221211111111221211111111111111111111", "positions_angstrom": [[9.325, 6.037, 13.041], [3.331, 5.284, 10.731], [2.245, 6.961, 6.085], [9.739, 0.756, 5.298], [1.023, 1.185, 11.439], [7.574, 10.137, 9.908], [4.377, 3.445, 6.866], [8.325, 4.834, 6.646], [2.793, 5.748, 7.013], [3.972, 4.904, 6.234], [1.731, 2.239, 8.936], [9.006, 8.667, 5.626], [3.984, 0.406, 11.516], [3.522, 9.604, 12.396], [6.05, 4.673, 8.874], [7.896, 0.114, 11.452], [5.438, 9.182, 6.702], [8.047, 7.608, 6.423], [8.058, 1.578, 7.069], [0.746, 10.087, 9.619], [5.397, 9.69, 14.214], [2.16, 9.079, 7.835], [0.265, 2.458, 6.875], [9.608, 6.411, 8.657], [4.755, 3.789, 8.426], [6.924, 3.842, 9.971], [3.013, 4.184, 13.073], [0.469, 10.3, 12.161], [3.973, 8.956, 6.027], [9.103, 3.895, 11.485], [6.451, 1.424, 6.946], [7.621, 1.737, 11.553], [3.125, 0.544, 10.163], [10.213, 9.863, 7.505], [9.818, 5.348, 11.67], [0.921, 5.121, 11.754], [1.187, 9.284, 5.428], [5.535, 6.064, 9.56], [3.751, 2.828, 13.608], [9.506, 5.06, 7.759], [9.487, 6.145, 10.257], [2.47, 5.349, 12.102], [5.422, 9.258, 8.345], [1.712, 4.614, 7.485], [3.032, 2.526, 6.752], [6.487, 8.022, 6.296], [5.645, 2.652, 6.234], [3.96, 6.453, 9.795], [9.346, 2.083, 6.209], [3.34, 6.514, 8.325], [2.411, 8.58, 6.299], [6.914, 4.845, 7.493], [4.025, 1.752, 12.413], [8.411, 7.38, 8.032], [1.187, 8.834, 11.782], [9.412, 10.228, 11.798], [1.596, 0.956, 9.933], [0.404, 7.352, 8.428], [8.251, 6.157, 5.709], [1.647, 2.975, 7.507], [6.047, 0.08, 6.143], [2.716, 8.286, 11.869], [5.942, 1.275, 8.479], [7.589, 3.347, 11.367], [10.173, 9.781, 5.884], [6.052, 10.398, 9.35], [8.738, 3.546, 5.725], [5.386, 0.085, 10.807], [0.667, 8.96, 8.449], [7.093, 9.771, 12.572], [3.534, 7.854, 10.511], [1.066, 2.035, 18.537], [8.318, 6.118, 16.581], [2.027, 4.501, 22.17], [9.025, 4.495, 22.176], [0.276, 0.359, 21.878], [0.281, 7.084, 23.271], [7.38, 8.454, 19.485], [6.221, 1.579, 19.116], [7.279, 5.61, 21.891], [2.678, 7.055, 16.866], [7.279, 0.361, 21.885], [5.53, 5.94, 23.702], [0.26, 3.081, 21.687], [3.777, 1.831, 23.271], [9.73, 8.562, 15.168], [2.026, 0.691, 23.688], [4.385, 6.581, 19.588], [5.524, 3.129, 23.655], [2.022, 9.398, 20.061], [2.036, 8.384, 23.634], [3.795, 8.333, 21.682], [0.272, 1.832, 23.27], [3.701, 3.037, 17.958], [3.786, 7.086, 23.27], [1.996, 4.434, 20.03], [9.031, 8.382, 23.648], [3.732, 0.67, 16.877], [2.032, 5.944, 23.694], [2.019, 3.131, 23.637], [5.531, 9.746, 22.166], [0.368, 8.304, 19.445], [9.027, 0.686, 23.696], [3.78, 0.361, 21.876], [5.536, 8.382, 23.646], [7.312, 3.221, 19.555], [5.363, 1.977, 17.481], [5.53, 4.495, 22.179], [4.109, 8.416, 17.578], [3.822, 4.721, 19.241], [6.208, 5.5, 14.458], [4.532, 9.558, 15.97], [5.522, 0.686, 23.694], [5.59, 9.271, 19.973], [2.56, 8.698, 15.564], [7.275, 1.832, 23.278], [6.187, 0.332, 16.481], [9.026, 9.745, 22.169], [1.41, 3.884, 16.141], [9.034, 5.939, 23.7], [3.785, 3.082, 21.689], [0.892, 6.167, 16.132], [3.783, 5.608, 21.886], [2.225, 2.167, 16.695], [3.022, 2.152, 14.838], [5.584, 4.244, 20.054], [9.075, 2.116, 19.246], [9.018, 3.129, 23.654], [7.273, 3.079, 21.693], [2.029, 9.75, 22.162], [9.111, 9.555, 19.927], [0.277, 5.607, 21.885], [3.784, 8.388, 19.59], [3.924, 5.543, 17.218], [0.159, 3.566, 19.521], [8.906, 4.472, 20.082], [7.057, 6.616, 18.475], [5.475, 7.381, 15.595], [0.74, 9.675, 15.466], [0.375, 9.39, 17.791], [0.275, 8.332, 21.685], [7.283, 7.086, 23.277], [10.035, 0.71, 18.125], [7.285, 8.33, 21.688], [0.602, 0.982, 16.33], [6.511, 3.698, 17.53], [0.787, 10.497, 13.716], [0.773, 4.878, 16.757], [8.336, 6.597, 17.874], [1.911, 7.195, 18.651], [0.098, 4.745, 17.911], [5.2, 3.391, 14.196], [7.398, 10.404, 17.011], [9.6, 6.6, 14.947], [7.37, 9.234, 17.696], [9.259, 7.199, 18.675], [8.483, 0.682, 16.893], [6.756, 4.121, 12.554], [5.973, 6.91, 14.409], [2.686, 6.875, 12.737], [6.04, 5.644, 16.815], [6.262, 9.086, 13.375], [6.335, 7.668, 13.357], [6.06, 4.317, 13.679]]}, "structure_after_r2SCAN": {"cell_angstrom": [10.5, 10.5, 29.0], "elements": "O O O O O O Si Si Si O O O Si O Si Si Si Si O O O O O Si O O O Si O O Si O O O Si O O O Si O O Si O O O O O Si Si O Si O O O O O Si O O Si O Si O Si Si Si O O Si O O O O Hf Hf O Hf Hf O O Hf O O O Hf O O O O O O O Hf O Hf O O O O O Hf Hf O O O Hf Hf Hf O Hf O Hf O O O Hf O Hf O O O O O Hf O O O O O Hf O O Hf O Hf O O O Hf O O Hf Hf O O O O B B O O O B In O O O O B O In B O B", "tags": "11001100000011010001100001110101101101101100000100001011100001010101011112222112122221212122212121222122211211112112121221211112221211111111221211111111111111111111", "positions_angstrom": [[9.31, 5.955, 12.986], [3.351, 5.272, 10.704], [2.245, 6.961, 6.085], [9.739, 0.756, 5.298], [1.145, 1.148, 11.43], [7.604, 10.129, 9.837], [4.377, 3.445, 6.866], [8.325, 4.834, 6.646], [2.793, 5.748, 7.013], [3.972, 4.904, 6.234], [1.731, 2.239, 8.936], [9.006, 8.667, 5.626], [3.998, 0.385, 11.449], [3.475, 9.622, 12.349], [6.05, 4.673, 8.874], [7.95, 0.084, 11.38], [5.438, 9.182, 6.702], [8.047, 7.608, 6.423], [8.058, 1.578, 7.069], [0.762, 10.092, 9.608], [5.438, 9.626, 14.035], [2.16, 9.079, 7.835], [0.265, 2.458, 6.875], [9.608, 6.411, 8.657], [4.755, 3.789, 8.426], [6.929, 3.823, 9.945], [3.042, 4.162, 13.033], [0.52, 10.263, 12.094], [3.973, 8.956, 6.027], [9.154, 3.834, 11.394], [6.451, 1.424, 6.946], [7.642, 1.697, 11.499], [3.184, 0.507, 10.06], [10.213, 9.863, 7.505], [9.837, 5.296, 11.623], [0.944, 5.104, 11.715], [1.187, 9.284, 5.428], [5.554, 6.067, 9.553], [3.777, 2.788, 13.52], [9.506, 5.06, 7.759], [9.491, 6.132, 10.244], [2.489, 5.329, 12.073], [5.422, 9.258, 8.345], [1.712, 4.614, 7.485], [3.032, 2.526, 6.752], [6.487, 8.022, 6.296], [5.645, 2.652, 6.234], [3.981, 6.447, 9.783], [9.346, 2.083, 6.209], [3.34, 6.514, 8.325], [2.411, 8.58, 6.299], [6.914, 4.845, 7.493], [4.057, 1.765, 12.283], [8.411, 7.38, 8.032], [1.192, 8.771, 11.712], [9.48, 10.25, 11.681], [1.65, 0.939, 9.901], [0.404, 7.352, 8.428], [8.251, 6.157, 5.709], [1.647, 2.975, 7.507], [6.047, 0.08, 6.143], [2.728, 8.263, 11.839], [5.942, 1.275, 8.479], [7.63, 3.302, 11.309], [10.173, 9.781, 5.884], [6.069, 10.389, 9.333], [8.738, 3.546, 5.725], [5.419, 0.016, 10.804], [0.667, 8.96, 8.449], [7.215, 9.67, 12.485], [3.579, 7.845, 10.505], [1.092, 1.98, 18.406], [8.33, 6.085, 16.461], [2.069, 4.481, 21.989], [9.066, 4.475, 21.995], [0.317, 0.339, 21.697], [0.322, 7.064, 23.09], [7.425, 8.437, 19.311], [6.263, 1.539, 18.937], [7.32, 5.59, 21.71], [2.746, 6.982, 16.692], [7.32, 0.341, 21.704], [5.571, 5.92, 23.521], [0.301, 3.061, 21.506], [3.818, 1.811, 23.09], [9.728, 8.518, 15.069], [2.067, 0.671, 23.507], [4.366, 6.535, 19.406], [5.566, 3.109, 23.474], [2.063, 9.365, 19.877], [2.077, 8.364, 23.453], [3.836, 8.313, 21.502], [0.313, 1.812, 23.089], [3.755, 2.959, 17.832], [3.827, 7.066, 23.089], [2.015, 4.413, 19.846], [9.073, 8.362, 23.467], [3.761, 0.599, 16.752], [2.073, 5.924, 23.513], [2.06, 3.111, 23.456], [5.572, 9.726, 21.985], [0.413, 8.271, 19.28], [9.069, 0.666, 23.515], [3.822, 0.341, 21.695], [5.577, 8.362, 23.465], [7.351, 3.188, 19.379], [5.412, 1.93, 17.304], [5.572, 4.475, 21.998], [4.167, 8.357, 17.4], [3.86, 4.65, 19.09], [6.206, 5.443, 14.37], [4.544, 9.505, 15.793], [5.564, 0.666, 23.513], [5.629, 9.24, 19.792], [2.576, 8.639, 15.418], [7.316, 1.812, 23.097], [6.208, 0.266, 16.308], [9.068, 9.725, 21.988], [1.575, 3.854, 16.024], [9.075, 5.919, 23.519], [3.826, 3.062, 21.508], [0.95, 6.107, 15.96], [3.824, 5.588, 21.705], [2.263, 2.084, 16.588], [3.06, 2.049, 14.718], [5.637, 4.226, 19.884], [9.105, 2.088, 19.105], [9.06, 3.109, 23.473], [7.314, 3.059, 21.512], [2.07, 9.73, 21.982], [9.164, 9.548, 19.748], [0.318, 5.587, 21.704], [3.828, 8.354, 19.409], [3.98, 5.466, 17.073], [0.191, 3.539, 19.343], [8.939, 4.453, 19.899], [7.101, 6.576, 18.368], [5.483, 7.347, 15.446], [0.749, 9.606, 15.392], [0.386, 9.36, 17.628], [0.316, 8.312, 21.504], [7.324, 7.066, 23.096], [10.036, 0.682, 17.978], [7.326, 8.31, 21.507], [0.612, 0.951, 16.197], [6.562, 3.651, 17.364], [0.8, 10.432, 13.651], [0.837, 4.814, 16.581], [8.373, 6.552, 17.756], [1.932, 7.172, 18.441], [0.082, 4.652, 17.683], [5.233, 3.323, 14.116], [7.433, 10.37, 16.833], [9.633, 6.554, 14.866], [7.441, 9.196, 17.517], [9.314, 7.152, 18.535], [8.491, 0.691, 16.726], [6.825, 4.065, 12.512], [5.988, 6.852, 14.276], [2.71, 6.853, 12.712], [6.08, 5.622, 16.705], [6.325, 9.006, 13.239], [6.371, 7.585, 13.214], [6.093, 4.252, 13.608]]}, "run_times": ["melt and quench of 2 cells with the learned potential PET-MAD, 64 runs (164 atoms): 2,029 to 5,369 s each on 4 vCPUs (AMD EPYC, Intel Xeon).", "r²SCAN relaxation, 127 runs (164 atoms): 110 to 740 s each on 16 vCPUs (AMD EPYC, Intel Xeon).", "HSE06 single point, 4 runs (164 atoms): 589 to 679 s each on 16 vCPUs (AMD EPYC)."]}